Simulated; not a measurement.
{"formula": "Ca2Sn3O8", "space_group": "P6_3mc", "property": "piezoelectric response", "method": {"name": "r²SCAN, from the Berry phases and stresses of strained cells, the Born charges and the vibrations at Γ, at 0 K", "program": "dft", "known_error": "In our tests of r²SCAN on three crystals like wurtzite, d₃₃ was 2 to 20% from the measured one, and a soft crystal's coefficients, or those whose electrons' and atoms' parts largely cancel, can be much further off."}, "notes": ["The coefficients are the independent ones of one domain, in Voigt's notation, with x along a and y in the plane of a and b. e is for a held strain, and d for a free crystal. Both change sign in the inverted crystal.", "The values leave out spin–orbit coupling.", "The remaining notes are on the crystal's structure and ground state.", "The gap in r²SCAN is typically 20 to 30% too narrow, by our tests."], "caution": "The crystal's structure or ground state is in some doubt; see the notes after the results.", "structure": {"cell": {"a": 6.391, "c": 10.432}, "sites": [["Ca", "2b", "1/3", "2/3", 0], ["Ca", "2b", "1/3", "2/3", 0.3845], ["Sn", "6c", 0.1643, 0.8357, 0.6693], ["O", "2a", 0, 0, 0.065], ["O", "2b", "1/3", "2/3", 0.7772], ["O", "6c", 0.161, 0.839, 0.2626], ["O", "6c", 0.4765, 0.5235, 0.5597]], "relaxed_in": "r²SCAN", "starting_structure": "a calculated one from the Alexandria database"}, "values": {"largest_longitudinal_e_C_per_m2": 0.35, "largest_longitudinal_d_pC_per_N": 6.7, "largest_shear_d_pC_per_N": 8.6, "size_of_hydrostatic_d_pC_per_N": 0.8, "largest_longitudinal_g_mV_m_per_N": 89.3, "largest_thickness_coupling_k2_percent": 1.4, "largest_shear_thickness_coupling_k2_percent": 3.8, "largest_clamped_film_e31f_C_per_m2": 0.65, "largest_harvesting_figure_GPa": 6.0, "e_C_per_m2": {"e15": 0.14, "e31": 0.42, "e33": -0.35}, "d_pC_per_N": {"d15": 5.6, "d31": 2.9, "d33": -6.7}, "elastic_constants_GPa": {"C11": 220, "C12": 109, "C13": 80.1, "C33": 122, "C44": 25.4}}, "ground_state": {"method": "r²SCAN", "program": "dft", "energy_above_hull_meV_per_atom": 81, "magnetic_order": "none"}, "notes_on_the_results": {"notes": ["The longitudinal e is largest in size along c, at −0.35 C/m². Of that, +0.07 comes from the electrons with the atoms held, and −0.42 from the atoms' shifts, to which the vibration at 162 cm⁻¹ (73% Ca and 21% O, by kinetic energy) gives −0.36.", "A plate's most nearly longitudinal thickness vibration has a coupling k² of up to 1.4%, with the plate's normal along c. Along it, the static permittivity with the cell held is 7.9, and the stiffness against stretching is 122 GPa. A shear thickness vibration's k² is up to 3.8%, with the normal along any direction 28° from c. Its motion is along (x, y, z) = (0.83, 0.00, −0.56) if the normal lies between x and z, with an e of 0.33 C/m² in size and a stiffness at zero field of 37.7 GPa. The static permittivity along that normal is 8.2.", "In a film that its substrate holds in the plane, the transverse coefficient e₃₁,f, which is the charge on its faces for a stretch in the plane, is up to 0.65 C/m² in size, with the film's normal along c. With that normal, e₃₁,f is +0.65 C/m² for any stretch in the plane. Of the +0.65, −0.09 comes from the electrons with the atoms held, and +0.74 from the atoms' shifts, which follow the vibration at 162 cm⁻¹ (73% Ca and 21% O, by kinetic energy). The harvesting figure e₃₁,f²/ε is up to 6.0 GPa, with the normal along c, where the film's relative permittivity is 8.0.", "In size, the largest longitudinal d is 6.7 pC/N, along c. The largest voltage coefficient g of a plate with electrodes on its faces, which is d over the free crystal's permittivity, both along its normal, is 89.3 mV m/N, along c. The largest shear coefficient of any cut is 8.6 pC/N in size, with the field along any direction 31° from c, and the shear in a plane that contains the field. The hydrostatic coefficient, which is the polarisation that an equal pressure on all sides gives, is 0.8 pC/N in size. For a field along the polar axis, in whichever sense gives the larger result, the least of the three principal strain coefficients is −2.9 pC/N.", "The remaining notes are on the crystal's structure and ground state.", "Another structure of this formula, one from the Materials Project in space group C2/m, lies 65 meV per atom below the crystal."]}, "run_times": {"this_property": ["r²SCAN DFPT Γ-point phonons, permittivity and Born charges with their ground state (26 atoms, 75 k-points, further k-points of its own for the field's response): 87 s on 16 vCPUs (AMD EPYC).", "r²SCAN single point with Berry-phase polarisation, 5 runs (26 atoms, 48 k-points): 15 to 30 s each on 4 vCPUs, summing to 1.8 min.", "Together these used 30 vCPU-minutes."]}}